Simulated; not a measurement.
{"formula": "Sr2RhPd3As4", "space_group": "P-4m2", "property": "plasma frequency and Fermi velocity", "method": {"name": "r²SCAN", "program": "The DFT code and BoltzTraP2 26.3.1", "known_error": "In our tests on 28 metals, its plasma frequencies missed the measured ones by 13% in the median and were mostly too high, most of all in the magnets Fe and FeSn, at 1.7 and 2.6 times the measured."}, "notes": ["BoltzTraP2 interpolated the bands from 660 irreducible k-points. The sums over the Fermi surface are at 300 K, without spin–orbit coupling. The plasma frequency is Drude's, unscreened. All electrons are taken to have one mean free path λ, which isn't calculated. Correlations that make electrons heavier are left out."], "values": {"plasma_frequency_eV": 4.01, "rms_fermi_velocity_1e5_m_per_s": 4.52, "resistivity_times_mean_free_path_1e-16_ohm_m2": 15.5, "lowest_plasma_frequency_eV": 1.63, "highest_plasma_frequency_eV": 4.77, "resistivity_times_mean_free_path_along_best_axis_1e-16_ohm_m2": 11.0, "resistivity_times_mean_free_path_along_worst_axis_1e-16_ohm_m2": 83.2}, "structure": {"cell": {"a": 4.432, "c": 10.047}, "sites": [["Sr", "2g", 0, 0.5, 0.2537], ["Rh", "1a", 0, 0, 0], ["Pd", "1b", 0.5, 0.5, 0], ["Pd", "2g", 0, 0.5, 0.6241], ["As", "1c", 0.5, 0.5, 0.5], ["As", "1d", 0, 0, 0.5], ["As", "2g", 0, 0.5, 0.8763]], "relaxed_in": "r²SCAN", "starting_structure": "a calculated one from the Alexandria database"}, "ground_state": {"method": "r²SCAN", "program": "dft", "energy_above_hull_meV_per_atom": 55, "magnetic_order": "none"}, "notes_on_the_results": {"notes": ["The plasma frequency is 4.77 eV in the ab plane and 1.63 along c, with a root mean square of 4.01. On their own k-mesh, these sums have 0.59 states per eV and atom at the Fermi level.", "The resistivity times λ is 11.0 × 10⁻¹⁶ Ω m² in the ab plane and 83.2 along c, with a harmonic mean of 15.5."]}, "run_times": {"this_property": ["r²SCAN single point with band energies (10 atoms, 256 k-points, bands at 50 k-points): 33 s on 4 vCPUs (AMD EPYC).", "r²SCAN single point with band energies, 6 runs (10 atoms, 256 k-points): from 17 s (bands at 115 k-points) to 36 s (bands at 320 k-points) on 16 vCPUs (AMD EPYC), summing to 2.9 min.", "BoltzTraP2, band interpolation and Boltzmann transport, 4 runs (10 atoms, 6 bands): from 7 s (50 irreducible k-points) to 15 s (660 irreducible k-points) on 4 vCPUs (AMD EPYC), summing to 43 s.", "Together these used 52 vCPU-minutes."]}}